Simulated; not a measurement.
{"material": "amorphous SiO₂/largely crystalline HfO₂ with an oxide layer of Y, at 3.6×10¹⁴ cations/cm²", "family": "thinner and thicker dipole layers between amorphous silica and largely crystalline hafnia", "design": {"dopant": "Y", "codopant": null, "share": 50, "cations": 4}, "added_cations_1e14_per_cm2": {"Y": 3.63}, "method": "Learned potentials made this structure. NEP89 quenched the two films, and PET-MAD relaxed them, and then, with every mass set to 25 u, melted the middle of the stack at 5000 K, held it at 3200 K for 4.5 ps, cooled it to 1400 K in 9 ps and then to 100 K, and relaxed it. r²SCAN at 500 eV (PAW, Γ point, dipole correction) then relaxed it for up to 12 steps, towards 0.12 eV/Å. Atoms tagged 0 stayed where the potentials put them, and those tagged 2 moved as one body. The undoped stacks' and crystalline oxides' values were calculated beforehand in the DFT code, with the same PAW files. A threshold shift is the vacuum step of a blank, which is the same stack with a layer of HfO₂, less this stack's. The blank's layer has as many cations as this one. What HSE06 adds to the blank is taken from a blank with eight. No cell was tested for whether bonds still join the silica to the hafnia.", "check_against_measurements": "At this dose the method failed its check. With La, Al and Y, mean shifts from the blank were 0.165 V off, where predicting no shift gives 0.166, though the three came out in the measured order. From the stack with no layer, which wasn't the check's zero, they were 0.05 V off. The measured values were interpolated or scaled from other doses, and the other elements and quantities are unchecked at this one. Measured with Y alone, in other stacks: −0.14 V for 0.1 nm of its oxide, and −0.22 V for 0.7 nm (Zheng et al., IEEE Transactions on Electron Devices, 2022).", "limits": "There is no silicon channel, gate metal or fixed charge, and the layer was put at the interface by hand. The potentials have no explicit long-range electrostatics. PET-MAD's energies favour large dipoles more than r²SCAN's do, so it probably exaggerates differences between layers. The slab's free faces can set its gap. The melt's height is fixed by an assumed volume for each oxide, which the added thickness mostly repeats.", "note": "This is one small glass. Its step scatters from glass to glass by 0.6 to 1.2 V, depending on the layer, so only the mean of many is a prediction. A state's shares are as the DFT code divides it among the atoms, and another division would give other shares.", "zero_of_the_shifts": "The blank only adds HfO₂ to HfO₂, which should shift nothing, yet its vacuum step lies 0.21 ± 0.05 V from that of the stack with no layer, for an unknown cause. So the zero of these shifts is unsure by about that much, and those from the blank were mostly more negative than the measured ones. This layer's mean shift is negative from the blank and positive from the stack with no layer, so the calculation doesn't show which way it moves a threshold.", "threshold_shift_of_all_cells_V": {"mean": -0.165, "standard_error": 0.071, "cells": 128, "mean_from_the_stack_with_no_layer": 0.048}, "r2SCAN": {"vacuum_step_hafnia_less_silica_eV": -0.074, "slab_gap_eV": 3.864, "highest_filled_state_shares": {"O": 0.95, "Si": 0.0, "Hf": 0.05, "Y": 0.0}, "lowest_empty_state_shares": {"O": 0.55, "Si": 0.07, "Hf": 0.3, "Y": 0.08}, "threshold_shift_V": -1.255, "largest_force_left_eV_per_angstrom": 0.106, "dopants": {"Y": {"effective_coordination_number": 4.8, "oxygen_bond_angstrom": 2.234, "share_of_its_oxygens_on_Si": 0.41, "share_of_its_oxygens_on_Hf": 0.82}}, "Si_O_Si_bridges": 43, "oxygens_on_one_Si": 10, "O_O_bonds": 0}, "structure_from_the_learned_potentials": {"cell_angstrom": [10.5, 10.5, 28.0], "elements": "O Si O O Si O O O Si O O O Si Si O O Si O O Si Si Si O O O O O O O Si Si O O Si O Si Si O Si O O O O O O O Si O O Si O Si O Si O Si O O O Si O O O Si O O Si Si O O O O O O Hf O O Hf O Hf O Hf O O Hf O O O O O O Hf O O Hf Hf O O Hf O Hf O O O O O O Hf Hf Hf O Hf O Hf Hf O Hf O O O O Hf O O O Hf Hf O O Hf O O O Hf O O Hf O O O Hf O O O O O O Y O O Y O Y Y", "tags": "1110100111100111100000000110110111001101000010001111101001101001000010112221222212112121221121211111221121111122211211221122122112221211122212211111111111", "positions_angstrom": [[1.685, 9.396, 9.927], [0.439, 10.128, 10.625], [5.977, 6.192, 9.181], [5.727, 4.44, 7.354], [2.524, 8.205, 10.64], [9.86, 3.636, 5.954], [4.069, 10.345, 7.693], [7.695, 7.84, 10.575], [1.08, 1.129, 12.942], [6.974, 3.94, 9.799], [7.751, 9.26, 12.943], [3.89, 1.062, 5.35], [5.192, 7.603, 6.138], [5.93, 1.705, 10.812], [1.029, 4.5, 10.219], [3.28, 5.61, 9.058], [1.658, 5.775, 9.309], [2.062, 2.992, 5.703], [9.553, 6.292, 6.112], [6.739, 4.906, 8.511], [4.602, 10.347, 6.147], [10.162, 10.208, 6.58], [0.714, 2.523, 7.89], [4.682, 3.587, 5.266], [3.867, 2.398, 7.609], [5.694, 7.972, 12.308], [2.727, 1.121, 12.67], [0.279, 1.008, 5.782], [8.953, 2.348, 9.189], [8.5, 8.637, 9.421], [3.622, 2.554, 5.989], [1.527, 6.946, 10.412], [4.709, 2.649, 11.403], [7.324, 7.855, 12.165], [6.201, 0.14, 6.315], [4.479, 6.776, 8.982], [4.331, 5.469, 15.674], [0.566, 1.206, 10.243], [4.22, 1.172, 8.635], [3.238, 1.109, 9.941], [7.399, 4.626, 5.378], [4.439, 8.884, 5.44], [8.222, 4.952, 7.825], [5.248, 6.187, 5.343], [5.726, 1.42, 9.23], [1.017, 6.368, 7.819], [5.783, 4.693, 5.761], [9.318, 7.638, 8.448], [0.559, 5.085, 12.947], [0.317, 4.102, 11.716], [4.857, 4.186, 16.478], [3.742, 1.316, 11.472], [0.543, 10.255, 12.222], [8.778, 4.847, 6.278], [7.918, 6.568, 12.959], [7.301, 9.563, 6.818], [8.658, 9.953, 6.039], [0.65, 2.597, 12.398], [2.738, 8.47, 12.178], [10.303, 7.266, 7.203], [7.426, 1.963, 11.293], [10.142, 0.188, 8.134], [4.367, 7.405, 7.508], [8.228, 3.108, 10.406], [7.586, 9.566, 8.42], [0.325, 8.695, 6.55], [10.347, 1.604, 8.901], [0.586, 2.57, 6.275], [9.222, 3.962, 11.312], [6.732, 8.081, 6.415], [9.497, 9.525, 10.322], [3.997, 7.939, 9.985], [8.856, 9.565, 20.72], [5.356, 6.842, 20.919], [1.857, 8.316, 22.305], [3.202, 5.296, 14.529], [3.598, 1.92, 22.728], [0.103, 0.48, 21.198], [5.349, 4.312, 20.722], [0.103, 5.728, 21.205], [8.941, 0.911, 16.847], [5.358, 8.315, 22.309], [0.597, 0.634, 14.402], [9.852, 3.199, 15.93], [7.104, 0.478, 21.206], [5.579, 9.165, 17.576], [7.102, 1.918, 22.734], [7.174, 0.475, 19.08], [0.106, 9.611, 22.672], [1.854, 6.841, 20.917], [8.41, 5.938, 16.231], [8.828, 10.108, 18.407], [1.853, 1.592, 20.913], [1.864, 4.461, 17.305], [8.85, 3.064, 22.31], [2.456, 3.397, 18.844], [7.237, 3.602, 17.912], [5.386, 1.17, 14.017], [5.911, 9.954, 13.336], [3.591, 0.363, 19.203], [1.85, 3.064, 22.306], [7.109, 9.611, 22.682], [3.543, 0.211, 16.701], [0.816, 6.693, 16.165], [3.606, 7.172, 22.728], [7.34, 3.598, 14.707], [3.86, 6.623, 16.706], [5.347, 0.47, 18.221], [1.845, 6.427, 17.854], [7.806, 2.576, 16.377], [0.103, 1.917, 22.73], [3.604, 5.729, 21.204], [8.855, 6.842, 20.918], [4.015, 8.742, 16.448], [1.884, 10.218, 18.449], [8.853, 1.595, 20.916], [0.526, 1.606, 16.206], [1.553, 1.827, 17.968], [3.608, 9.614, 22.68], [0.107, 7.169, 22.733], [0.05, 0.146, 19.173], [8.712, 6.328, 18.15], [5.361, 9.562, 20.724], [5.354, 1.591, 20.92], [6.964, 5.883, 19.035], [8.857, 8.315, 22.306], [7.103, 5.727, 21.207], [0.1, 6.015, 18.923], [3.538, 5.34, 19.054], [3.603, 0.478, 21.203], [7.094, 4.36, 22.683], [1.86, 9.563, 20.719], [2.601, 8.415, 14.91], [5.35, 3.066, 22.308], [8.758, 8.238, 17.884], [2.508, 8.364, 17.98], [7.461, 5.515, 14.59], [8.845, 4.314, 20.725], [7.108, 7.168, 22.734], [1.851, 4.313, 20.723], [5.514, 4.409, 18.538], [0.096, 4.36, 22.679], [3.599, 4.363, 22.68], [5.104, 8.844, 14.72], [2.035, 2.628, 15.278], [0.701, 10.016, 16.749], [4.306, 2.755, 18.58], [0.622, 8.748, 15.073], [5.583, 6.082, 14.789], [5.16, 0.32, 11.503], [3.898, 7.33, 13.483], [6.071, 1.494, 16.646], [4.19, 2.032, 15.521], [1.065, 4.62, 15.069]]}, "structure_after_r2SCAN": {"cell_angstrom": [10.5, 10.5, 28.0], "elements": "O Si O O Si O O O Si O O O Si Si O O Si O O Si Si Si O O O O O O O Si Si O O Si O Si Si O Si O O O O O O O Si O O Si O Si O Si O Si O O O Si O O O Si O O Si Si O O O O O O Hf O O Hf O Hf O Hf O O Hf O O O O O O Hf O O Hf Hf O O Hf O Hf O O O O O O Hf Hf Hf O Hf O Hf Hf O Hf O O O O Hf O O O Hf Hf O O Hf O O O Hf O O Hf O O O Hf O O O O O O Y O O Y O Y Y", "tags": "1110100111100111100000000110110111001101000010001111101001101001000010112221222212112121221121211111221121111122211211221122122112221211122212211111111111", "positions_angstrom": [[1.922, 9.521, 10.357], [0.552, 10.21, 10.816], [5.989, 6.196, 9.165], [5.727, 4.44, 7.354], [2.583, 8.122, 10.835], [9.86, 3.636, 5.954], [4.069, 10.345, 7.693], [7.725, 8.045, 10.573], [1.15, 1.464, 12.967], [6.968, 3.918, 9.787], [8.082, 9.87, 12.682], [3.89, 1.062, 5.35], [5.192, 7.603, 6.138], [5.946, 1.988, 10.717], [1.028, 4.618, 10.225], [3.276, 5.626, 9.042], [1.663, 5.839, 9.293], [2.062, 2.992, 5.703], [9.553, 6.292, 6.112], [6.739, 4.906, 8.511], [4.602, 10.347, 6.147], [10.162, 10.208, 6.58], [0.714, 2.523, 7.89], [4.682, 3.587, 5.266], [3.867, 2.398, 7.609], [5.97, 8.579, 12.39], [2.766, 1.433, 12.614], [0.279, 1.008, 5.782], [8.998, 2.397, 9.26], [8.6, 8.718, 9.415], [3.622, 2.554, 5.989], [1.485, 7.076, 10.296], [4.687, 2.946, 11.189], [7.58, 8.387, 12.163], [6.201, 0.14, 6.315], [4.479, 6.776, 8.982], [4.916, 6.118, 15.731], [0.608, 1.221, 10.23], [4.22, 1.172, 8.635], [3.25, 1.206, 9.924], [7.399, 4.626, 5.378], [4.439, 8.884, 5.44], [8.222, 4.952, 7.825], [5.248, 6.187, 5.343], [5.743, 1.46, 9.192], [1.017, 6.368, 7.819], [5.783, 4.693, 5.761], [9.318, 7.638, 8.448], [0.642, 5.287, 12.981], [0.326, 4.338, 11.741], [5.451, 4.906, 16.611], [3.767, 1.589, 11.414], [0.568, 10.52, 12.412], [8.778, 4.847, 6.278], [8.305, 7.212, 13.004], [7.301, 9.563, 6.818], [8.658, 9.953, 6.039], [0.62, 2.81, 12.291], [2.71, 8.082, 12.409], [10.303, 7.266, 7.203], [7.431, 2.102, 11.327], [10.142, 0.188, 8.134], [4.367, 7.405, 7.508], [8.293, 3.214, 10.455], [7.586, 9.566, 8.42], [0.325, 8.695, 6.55], [10.347, 1.604, 8.901], [0.586, 2.57, 6.275], [9.217, 4.193, 11.3], [6.732, 8.081, 6.415], [9.717, 9.485, 10.319], [4.035, 7.868, 10.094], [9.58, 10.521, 20.779], [6.081, 7.798, 20.978], [2.581, 9.272, 22.364], [3.772, 5.868, 14.614], [4.322, 2.876, 22.788], [0.827, 1.436, 21.258], [6.074, 5.268, 20.781], [0.827, 6.684, 21.264], [9.587, 1.67, 16.954], [6.083, 9.271, 22.368], [0.859, 1.227, 14.517], [10.497, 3.964, 16.1], [7.828, 1.434, 21.265], [6.248, 9.896, 17.662], [7.826, 2.874, 22.793], [7.899, 1.319, 19.139], [0.831, 10.567, 22.731], [2.578, 7.797, 20.976], [9.02, 6.739, 16.276], [9.567, 10.901, 18.54], [2.577, 2.548, 20.972], [2.562, 5.24, 17.324], [9.575, 4.02, 22.369], [3.105, 4.217, 18.921], [7.877, 4.425, 18.017], [5.798, 1.842, 13.997], [6.339, 10.617, 13.329], [4.306, 1.226, 19.269], [2.575, 4.02, 22.365], [7.834, 10.567, 22.741], [4.213, 0.968, 16.803], [1.476, 7.426, 16.167], [4.33, 8.128, 22.788], [7.965, 4.271, 14.835], [4.447, 7.402, 16.603], [6.064, 1.189, 18.316], [2.531, 7.205, 17.876], [8.441, 3.325, 16.534], [0.827, 2.873, 22.789], [4.328, 6.685, 21.263], [9.58, 7.798, 20.977], [4.683, 9.521, 16.511], [2.605, 11.037, 18.526], [9.577, 2.551, 20.975], [1.13, 2.315, 16.286], [2.298, 2.632, 17.972], [4.333, 10.57, 22.739], [0.832, 8.125, 22.792], [0.778, 1.073, 19.236], [9.404, 7.128, 18.192], [6.086, 10.518, 20.783], [6.078, 2.547, 20.979], [7.664, 6.765, 19.092], [9.582, 9.271, 22.365], [7.828, 6.683, 21.266], [0.808, 6.86, 18.977], [4.219, 6.257, 19.077], [4.328, 1.434, 21.262], [7.818, 5.316, 22.742], [2.584, 10.519, 20.778], [3.243, 9.374, 14.929], [6.075, 4.022, 22.367], [9.51, 9.036, 17.963], [3.186, 9.146, 18.037], [8.054, 6.184, 14.675], [9.569, 5.27, 20.784], [7.832, 8.124, 22.793], [2.575, 5.269, 20.782], [6.173, 5.272, 18.645], [0.82, 5.316, 22.738], [4.324, 5.319, 22.739], [5.803, 9.517, 14.821], [2.567, 3.264, 15.238], [1.357, 10.773, 16.875], [4.951, 3.655, 18.794], [1.227, 9.446, 15.222], [6.159, 6.684, 14.815], [5.188, 0.671, 11.585], [4.361, 7.942, 13.691], [6.688, 2.269, 16.731], [4.78, 2.762, 15.596], [1.602, 5.271, 15.088]]}, "run_times": ["melt and quench of 2 cells with the learned potential PET-MAD, 64 runs (154 atoms): 2,004 to 4,438 s each on 4 vCPUs (AMD EPYC, Intel Xeon).", "r²SCAN relaxation, 128 runs (154 atoms): 98 to 738 s each on 16 vCPUs (AMD EPYC, Intel Xeon).", "HSE06 single point, 4 runs (154 atoms): 364 to 607 s each on 16 vCPUs (AMD EPYC)."]}